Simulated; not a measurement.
{"formula": "Ca2CoAuN", "space_group": "P4/mmm", "property": "magnetocrystalline anisotropy and orbital moments", "method": {"name": "r²SCAN with spin–orbit coupling, in the projected form, by second variation, summed by tetrahedra", "program": "dft", "known_error": "On 20 ferromagnetic metals in our tests, given their measured structures and orders, it had the measured easy direction for 16 and the anisotropy constant within a factor of two for 10, but another order can reverse its sign. r²SCAN has no unique form for spins that can tilt. On 60 random magnets with small cells, in the DFT code but with smearing, older PAW data and coarser k-meshes, the spin–orbit part in its multicollinear form, which we trust less, differed from the projected form's by a median of 21%, and had the other sign for 6. In the projected form, second variation came within 10% of self-consistent runs for 56 of the 58 of those that had both."}, "notes": ["In the calculated order, spins are opposed in all of the Co–Co pairs at 3.55 Å and in none at 5.03 Å. The real crystal's pattern can be another.", "With so heavy an element, second variation can be a third off a self-consistent result.", "The anisotropy is for 0 K, and includes the dipolar energy. We haven't tested the orbital moments against measurements.", "The remaining notes are on the crystal's structure and ground state.", "r²SCAN can give a metal moments that are too large, or that the real one lacks, and can choose the wrong order."], "values": {"anisotropy_constant_MJ_per_m3": -0.98, "anisotropy_energy_meV_per_magnetic_atom": -0.55, "easy_plane_at_right_angles_to": "c", "direction_is_clear_of_the_k_point_error": true, "orbital_moments_μB": {"spins along c": {"Co": 0.049}, "spins along a": {"Co": 0.058}}}, "structure": {"cell": {"a": 5.029, "c": 3.548}, "sites": [["Ca", "2e", 0, 0.5, 0.5], ["Co", "1a", 0, 0, 0], ["Au", "1c", 0.5, 0.5, 0], ["N", "1b", 0, 0, 0.5]], "relaxed_in": "r²SCAN", "starting_structure": "a calculated one from the Open Quantum Materials Database"}, "ground_state": {"method": "r²SCAN", "program": "dft", "energy_above_hull_meV_per_atom": 28, "magnetic_order": "antiferromagnetic"}, "notes_on_the_results": {"notes": ["Spin–orbit coupling is added to the collinear state by second variation. In r²SCAN the spin moments within atomic spheres are Co ±1.23 μB.", "The spins lie in the plane at right angles to c. Along c they cost 0.55 meV per magnetic atom more, so K = −0.98 MJ/m³, to within about 0.18 from the k-points and how they are summed.", "In meV per magnetic atom, the energy along a less that along c is made of −0.334 from spin–orbit coupling in second variation with smearing, −0.206 from removing the smearing and −0.008 from the dipolar fields between the atoms (without a sample's shape). Half the change in each element's spin–orbit energy is Ca −0.006, Co −0.215, Au −0.044, N −0.013. That splits what two elements cause together equally between them, and would add up to the first part if second order were exact. The shares leave out what removing the smearing adds, so they are at best a rough guide to which element causes the anisotropy.", "Orbital moments are means over a site's atoms, projected on orthogonalised (Löwdin) atomic orbitals, in second variation, and positive where parallel to the atom's spin.", "The dipolar part is summed over the spin density of the run without spin–orbit coupling. It leaves out each atom's field on itself, taking an atom to be all the points that lie nearest to it.", "In its projected form, r²SCAN sees the spin density only along the direction that is being tested, so a tilt of the spins away from that direction has no exchange field.", "The finest k-mesh has 5,832 points. The directions' energies are summed on it by tetrahedra, which have no smearing but converge more slowly with the k-mesh. The density, the spin and orbital moments and the elements' shares have a Gaussian smearing of 0.1 eV. The PAW data and the cutoff, of 561 eV, are the defaults of the DFT code."]}, "run_times": {"this_property": ["r²SCAN single point (10 atoms, 216 k-points, spin-polarised): 11 s on 4 vCPUs (Intel Xeon).", "NumPy and SciPy, dipolar sum over the spin density: 4 s on 4 vCPUs (Intel Xeon).", "r²SCAN single point with force-theorem magnetic anisotropy, continued from the converged state, 2 runs (10 atoms, 216 k-points, spin-polarised): 2.4 min (1,728-point k-mesh for the non-self-consistent bands) and 4.7 min (5,832-point k-mesh for the non-self-consistent bands) on 4 vCPUs (Intel Xeon).", "Together these used 30 vCPU-minutes."]}}